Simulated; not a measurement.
{"formula": "KCuBr2", "space_group": "Cmcm", "property": "electric field gradients and quadrupole couplings", "method": {"name": "r²SCAN+rVV10", "program": "dft", "known_error": "In our tests on 74 crystals, 83 quadrupole couplings of various elements lay typically 10% from the measured ones, and within 25% four times in five, though small ones can be far off."}, "notes": ["The gradients are for atoms at rest. Vzz is the tensor's principal value of largest size. A coupling is the size of eQVzz/h, for the isotope's tabulated quadrupole moment Q (Stone, IAEA, INDC(NDS)-0833, 2021). A site's number counts its element's sites in the structure's order.", "The remaining notes are on the crystal's structure and ground state.", "r²SCAN binds monovalent Cu in halides too weakly against divalent Cu and the metal, by 0.3 to 0.5 eV for each Cu atom in our tests against measurement. So it makes the real CuCl, CuBr and CuI unstable, and halides with less Cu too stable.", "r²SCAN+rVV10 puts Cu's and Ag's filled d levels too high, so such a compound's gap is typically 1 to 2 eV too narrow, and can close."], "values": {"sites": {"K": {"Vzz_1e21_V_per_m2": 0.5, "asymmetry": 0.16, "isotope": "39K", "quadrupole_coupling_size_MHz": 0.724, "highest_NQR_line_MHz": 0.363}, "Cu": {"Vzz_1e21_V_per_m2": -1.65, "asymmetry": 0.7, "Vzz_axis": "along a", "isotope": "63Cu", "quadrupole_coupling_size_MHz": 8.8, "highest_NQR_line_MHz": 4.75}, "Br1": {"Vzz_1e21_V_per_m2": 21.1, "asymmetry": 0.14, "isotope": "79Br", "quadrupole_coupling_size_MHz": 157, "highest_NQR_line_MHz": 78.9}, "Br2": {"Vzz_1e21_V_per_m2": 18.5, "asymmetry": 0.64, "isotope": "79Br", "quadrupole_coupling_size_MHz": 138, "highest_NQR_line_MHz": 73.7}}}, "structure": {"cell": {"a": 4.176, "b": 14.241, "c": 7.374}, "sites": [["K", "4c", 0, 0.3795, 0.25], ["Cu", "4c", 0, 0.1177, 0.25], ["Br", "4a", 0, 0, 0], ["Br", "4c", 0, 0.7033, 0.25]], "relaxed_in": "r²SCAN+rVV10", "starting_structure": "a calculated one, made by putting other elements into a structure from the Materials Project or the Crystallography Open Database and relaxing it with the learned potential PET-OMat"}, "ground_state": {"method": "r²SCAN+rVV10", "program": "dft", "energy_above_hull_meV_per_atom": 30, "magnetic_order": "none"}, "notes_on_the_results": {"notes": ["By Löwdin's projections, Cu's d orbitals hold 9.91 electrons, and dxy + dx²−y² − (dxz + dyz)/2 − dz² is +0.01, with z along the axis of Vzz. These counts move charge from anions to cations, so they compare only between sites with like neighbours, and to about 0.03 electron. A positive imbalance makes Vzz more positive, but uneven p orbitals, which aren't counted, often outweigh it."]}, "run_times": {"this_property": ["r²SCAN+rVV10 single point with electric field gradients (8 atoms, 162 k-points): 12 s on 4 vCPUs (AMD EPYC).", "r²SCAN+rVV10 single point (8 atoms, 162 k-points): 18 s on 4 vCPUs (AMD EPYC).", "Together these used 2.0 vCPU-minutes."]}}